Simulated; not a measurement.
{"formula": "Zn5TeSe4", "space_group": "I-4m2", "property": "point defect", "of": {"defect": "N on Te's site"}, "method": {"name": "r²SCAN supercell at one k-point, searched from several starting structures in PBEsol, corrected for its size, and set against HSE06's band edges", "program": "VASP 6.6.1, with our DFT code for the band edges and the permittivity, and pydefect 0.10.1 for the correction", "known_error": "Twenty-four acceptors' levels were 0.26 eV from measured ones on average, and mostly too deep; formation energies were 0.5 eV off for Schottky and Frenkel pairs, nearly all in halides, and a like calculation of neutral oxygen vacancies was 0.8 eV off."}, "notes": ["Charges from +1 to −1 were calculated, in a supercell of 90 atoms whose images lie 12.2 Å apart. There, at one mean-value k-point, away from Γ, VASP relaxed seven defect structures with PBEsol, and then, with r²SCAN, the best at each charge that the defect held. A relaxation stops, often at its first step in the second functional, once it is predicted to gain under 4 meV more in the first or 8 meV in the second, and that gain is counted. One that runs out of steps may have up to 50 meV left. The size correction (after Kumagai and Oba) uses a static permittivity of 9.7 to 9.8 by axis.", "N₂ is taken as no richer than at 1000 K and 1 bar, and all else is at 0 K.", "Only the nearest neighbours are listed, so longer bonds may be left out.", "The remaining notes are on the crystal's structure and ground state.", "The gap in r²SCAN is typically 20 to 30% too narrow, by our tests.", "With spin–orbit coupling a gap in r²SCAN is usually too narrow, so it needn't be nearer the real one than the gap without."], "structure": {"cell": {"a": 4.078, "c": 28.681}, "sites": [["Zn", "2a", 0, 0, 0], ["Zn", "4e", 0, 0, 0.1937], ["Zn", "4e", 0, 0, 0.4033], ["Te", "2c", 0, 0.5, 0.25], ["Se", "4f", 0, 0.5, 0.0483], ["Se", "4f", 0, 0.5, 0.6451]], "relaxed_in": "r²SCAN", "starting_structure": "a calculated one from the Materials Project"}, "values": {"host_band_gap_eV": 2.07, "stable_charges": [0, -1], "transition_levels": [{"charges": "0/-1", "above_valence_band_eV": 0.09, "below_conduction_band_eV": 1.98, "kind": "shallow acceptor"}], "formation_energy_with_fermi_level_at_valence_band_top_eV": {"0": 2.42, "-1": 2.51}, "formation_energy_with_fermi_level_in_mid_gap_eV": 1.47, "growth_for_these_energies": {"favours_the_defect": "most", "chemical_potentials_from_elements_at_0_K_eV": {"N": -1.03, "Te": -1.14}, "in_equilibrium_with": ["the phases into which the crystal would decompose, in its place", "N₂ gas at 1000 K and 1 bar", "elemental Zn", "solid ZnTe from the Materials Project"]}}, "ground_state": {"method": "r²SCAN", "program": "our DFT code", "energy_above_hull_meV_per_atom": 15, "magnetic_order": "none"}, "notes_on_the_results": {"notes": ["Aligned by the mean electrostatic potential, HSE06's valence-band top lies 0.29 eV below r²SCAN's, and its conduction-band bottom 0.20 eV above r²SCAN's, whose gap is 1.58 eV with the supercell's settings. These values leave out spin–orbit coupling, which narrows the ground state's gap by 0.21 eV. Unless it is said below, a deep level stays put while those edges move, so its depth changes by that edge's shift.", "The level (0/−1) is shallow: no deeper state of its hole was found by a search that began in PBEsol, and a hydrogen-like model with a calculated band mass of 0.63 free-electron masses binds it by roughly 0.089 eV.", "At a charge of −1, it has 4 Zn at 1.98 Å, where Te had 4 Zn at 2.60 Å.", "These energies put the crystal 15 meV per atom above its competing phases of other formulas, which is within the functional's error, so it is taken as level with them, which narrows the chemical potentials' range or fixes them."]}, "run_times": {"this_property": ["Our DFT code, r²SCAN single point (10 atoms, 49 k-points): 7 s on 4 vCPUs (Intel Xeon 6975P-C).", "Our DFT code, HSE06 single point (10 atoms, 49 k-points): 40 s on 16 vCPUs (Intel Xeon).", "Our DFT code, r²SCAN single point with band energies (10 atoms, 81 k-points, bands at 4 k-points): 9 s on 4 vCPUs (Intel Xeon 6975P-C).", "Our DFT code, r²SCAN DFPT Γ-point phonons, permittivity and Born charges with their ground state (10 atoms, 81 k-points, 392-point k-mesh for the density and further k-points of its own for the field's response): 68 s on 16 vCPUs (AMD EPYC).", "pydefect, finite-size charge corrections, 6 runs: 1 to 2 s each on 4 vCPUs, summing to 11 s.", "Its runs, timed or not, include those on the perfect crystal, and any on an element, but not those behind its hull of competing phases."]}}